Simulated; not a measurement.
{"formula": "Ca2PbAlF9", "space_group": "P-1", "property": "relaxed structure and formation energy", "method": {"name": "r²SCAN+rVV10", "program": "dft", "known_error": "On layered crystals in our tests, it missed measured formation enthalpies by 0.08 eV per atom and volumes by 1.9% on average; but in 131 F-rich crystals, r²SCAN+rVV10, mostly without a U, made every volume smaller than the measured one, by 6% on average. Its competing phases and elements may have used any of our builds. Put on one zero, their energies agreed within 0.13 meV per atom in nine of ten, but about one magnetic run in fifty ended in another state."}, "notes": ["A learned potential took the relaxation's first steps, and DFT finished it. No distortion of lower symmetry was looked for, except any that an order of spins or orbitals brings, so the crystal may be unstable against one.", "The values with spin–orbit coupling rest on a further run, with no atom moved. All the others leave it out. In our tests on four compounds of Pb, formation energies lay 0.12 eV per atom below measured enthalpies on average without the coupling, and 0.03 below with it.", "The hull is built from a list of measured and predicted phases of these elements, in the same method. Most of those were relaxed by a learned potential and then loosely by DFT, which in a few left the potential's cell as it was.", "Without spin–orbit coupling, which lowers free atoms of Tl, Pb, Bi and Po, the cohesive energy is too high.", "A label such as Ca1 counts that element's sites, in the structure's order.", "The formation energy is relative to fcc Ca, fcc Pb, fcc Al and F₂ molecules.", "Our list of phases has no other structure of this formula, so none was compared.", "Without spin–orbit coupling, the gap in r²SCAN+rVV10 of a halide of Tl or Pb is typically about 10% too narrow.", "With spin–orbit coupling a gap in r²SCAN+rVV10 is usually too narrow, so it needn't be nearer the real one than the gap without."], "values": {"formation_energy_eV_per_atom": -3.796, "energy_above_hull_meV_per_atom": 0, "cohesive_energy_eV_per_atom": 5.28, "band_gap_eV": 6.43, "gap_is_direct": true, "least_direct_gap_eV": 6.43, "density_g_per_cm3": 4.79, "volume_Å3_per_atom": 12.95, "magnetic_order": "none", "formation_energy_with_spin_orbit_eV_per_atom": -3.767, "band_gap_with_spin_orbit_eV": 5.73, "least_direct_gap_with_spin_orbit_eV": 5.73, "dimensions_of_bonding": 3, "is_polar": false, "nearest_neighbours_Å": {"Al–F": 1.79, "Ca–F": 2.26, "Pb–F": 2.33}, "neighbours": {"Ca1 and Ca2": "8 F at 2.26 to 2.45 Å", "Pb": "8 F at 2.33 to 2.89 Å [2 more F at 3.19 to 3.26 Å]", "Al": "6 F at 1.79 to 1.85 Å [AlF₆ octahedron, angles 86 to 94°]", "F1": "1 Al at 1.79 Å and 2 Pb at 2.41 and 2.66 Å", "F2 and F7": "1 Al at 1.81 Å and 2 Ca at 2.31 to 2.45 Å", "F3 and F9": "1 Al at 1.80 Å and 2 Pb (1 at 2.54 to 2.55 and 1 at 2.87 to 2.89 Å)", "F4 and F5": "4 Ca at 2.29 to 2.38 Å", "F6": "2 Ca at 2.26 and 2.27 Å and 1 Pb at 2.33 Å", "F8": "1 Al at 1.85 Å, 2 Ca at 2.38 Å and 1 Pb at 2.88 Å"}, "shortest_distances_of_other_pairs_Å": {"Ca–Al": 3.37, "Pb–Al": 3.42, "Ca–Ca": 3.65}, "lowest_mixture_of_other_formulas": [{"formula": "PbAlF5", "space_group": "P2_12_12_1", "share_of_atoms": 0.538, "formation_energy_eV_per_atom": -3.366, "structure_is_by_analogy": true}, {"formula": "CaF2", "space_group": "Fm-3m", "share_of_atoms": 0.462, "formation_energy_eV_per_atom": -4.289, "structure_is_from": "the Materials Project"}], "energy_above_that_mixture_meV_per_atom": -4}, "measured": ["Measured at an unlisted temperature: a = 5.381 Å, b = 5.385 Å, c = 12.203 Å, α = 91.36°, β = 101.11° and γ = 91.52° (Kampf et al., American Mineralogist, 2011; COD 9015424). The relaxed volume is 2.9% smaller. In the measured cell, the relaxed fractional coordinates put every atom within 0.06 Å of its measured place.", "Measured: volume 13.36 Å³/atom (diffraction).", "Measured: volume 13.34 Å³/atom (diffraction)."], "structure": {"cell": {"a": 5.318, "b": 5.321, "c": 12.128, "alpha": 91.74, "beta": 100.88, "gamma": 91.45}, "sites": [["Ca", "2i", 0.0417, 0.2587, 0.1144], ["Ca", "2i", 0.4493, 0.2344, 0.8861], ["Pb", "2i", 0.2771, 0.7761, 0.6043], ["Al", "2i", 0.2042, 0.7074, 0.3188], ["F", "2i", 0.0415, 0.9089, 0.4018], ["F", "2i", 0.0855, 0.3915, 0.7783], ["F", "2i", 0.1538, 0.4496, 0.4053], ["F", "2i", 0.2506, 0.0108, 0.0054], ["F", "2i", 0.2516, 0.507, 0.001], ["F", "2i", 0.2547, 0.8874, 0.7897], ["F", "2i", 0.2591, 0.9518, 0.2251], ["F", "2i", 0.3732, 0.4977, 0.2351], ["F", "2i", 0.4954, 0.2029, 0.592]], "relaxed_in": "r²SCAN+rVV10", "before_relaxation": {"source": "a measured one from the Crystallography Open Database", "space_group": "P-1", "cell": {"a": 5.381, "b": 5.385, "c": 12.203, "alpha": 91.36, "beta": 101.11, "gamma": 91.52}, "sites": [["Ca", "2i", 0.0421, 0.2578, 0.1145], ["Ca", "2i", 0.4485, 0.235, 0.8862], ["Pb", "2i", 0.2724, 0.7821, 0.6072], ["Al", "2i", 0.2039, 0.7066, 0.3186], ["F", "2i", 0.0419, 0.9057, 0.4002], ["F", "2i", 0.0832, 0.3897, 0.7785], ["F", "2i", 0.1519, 0.4511, 0.404], ["F", "2i", 0.2503, 0.0117, 0.0056], ["F", "2i", 0.2517, 0.5076, 0.0011], ["F", "2i", 0.2567, 0.8857, 0.791], ["F", "2i", 0.2581, 0.9496, 0.2258], ["F", "2i", 0.3698, 0.5017, 0.2349], ["F", "2i", 0.4996, 0.2045, 0.5925]]}}, "notes_on_the_results": {"notes": ["Through its 8 F, each Ca shares edges with 8 Ca and 1 Al, and corners with 2 Pb and 1 Al. Through its 8 F, Pb shares a face with 1 Al, edges with 3 Pb, and corners with 4 Ca and 4 Al. Through its 6 F, Al shares a face with 1 Pb, edges with 2 Ca, and corners with 2 Ca and 4 Pb.", "The relaxed crystal is itself among the listed phases, one from the Materials Project, and the Materials Project or the COD lists a sample in its space group.", "No moments survive from a start with parallel spins.", "The band gap is direct, at the zone-boundary point k = (0, 0.5, −0.5). Here k is in the reciprocal axes of the conventional cell."]}, "run_times": {"relaxation_and_ground_state": ["The learned potential PET-MAD, first guess at the structure, which DFT may not use (26 atoms): 10 s on 4 vCPUs (Intel Xeon).", "r²SCAN+rVV10 single point, 2 runs (26 atoms): 7 s (24 k-points) and 15 s (32 k-points, spin-polarised) on 16 vCPUs (AMD EPYC).", "r²SCAN+rVV10 relaxation, 2 runs (26 atoms): 15 s (32 k-points, 8 steps) and 23 s (140 k-points, 2 steps) on 16 vCPUs (AMD EPYC).", "r²SCAN+rVV10 single point with band energies, 3 runs (26 atoms, 32 k-points): from 10 s (bands at 15 k-points) to 22 s (bands at 134 k-points) on 16 vCPUs (AMD EPYC), summing to 45 s.", "r²SCAN+rVV10+SOC single point with band energies, 2 runs (26 atoms, 24 k-points): 24 s (with a search for the band edges over many further k-points) and 35 s (bands at 10 k-points) on 16 vCPUs (AMD EPYC).", "Together these used 44 vCPU-minutes."]}}